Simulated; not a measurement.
{"formula": "BaCeO3", "space_group": "Imma", "property": "large polarons", "method": {"name": "r²SCAN, by Fröhlich's model and Feynman's solution of it, from the band masses, the Born charges and the vibrations at Γ", "program": "dft", "known_error": "In our tests on six simple semiconductors and halides, the electrons' coupling lay within 20% of the value that follows from measurements in five (listed by Devreese, arXiv:cond-mat/0004497) and was half of it in CuCl (whose measured phonon we took from memory), and holes, edges of d or f bands and compounds of Pb, Bi or Po weren't tested."}, "notes": ["A semilocal functional puts the empty 4f levels of Ce too low, which tends to make the screening too strong. An electron in those levels may really stay on one atom, which the model leaves out.", "Masses are in electron masses, at the polar phonons' energy from each band edge, and α is the Fröhlich coupling. The model leaves out short-range forces, which can trap a carrier whatever its α.", "Here k is in the reciprocal vectors of the cell that is given.", "The remaining notes are on the crystal's structure and ground state.", "The gap in r²SCAN is typically 20 to 30% too narrow, by our tests."], "structure": {"cell": {"a": 6.221, "b": 8.777, "c": 6.284}, "sites": [["Ba", "4e", 0, 0.25, 0.4902], ["Ce", "4a", 0, 0, 0], ["O", "4e", 0, 0.25, 0.9162], ["O", "8g", 0.25, 0.0472, 0.25]], "relaxed_in": "r²SCAN", "starting_structure": "a calculated one from the Materials Project"}, "values": {"electron_frohlich_coupling": null, "electron_polaron_binding_meV": null, "electron_polaron_mass_m_e": null, "hole_frohlich_coupling": 3.24, "hole_polaron_binding_meV": 203, "hole_polaron_mass_m_e": 3.8, "mean_longitudinal_polar_phonon_meV": 60}, "ground_state": {"method": "r²SCAN", "program": "dft", "energy_above_hull_meV_per_atom": 0, "magnetic_order": "none"}, "notes_on_the_results": {"notes": ["ε∞ is 4.92 and ε₀ is 29.8, and 1/ε∞ − 1/ε₀, as a mean over directions, is 0.169. The longitudinal polar modes that screen most lie between 32 and 74 meV.", "Electrons, at Γ: the conductivity mass is 120, and α uses ⟨√m⟩² = 35. Summed over the polar modes, α is 15.42, and with a mean phonon of 60 meV the length √(ħ/2mω) is 1.4 Å. The polaron is bound by 1680 meV, and its mass is 120000. By direction and band, the masses run from about 23 to 70 or more, so one mass stands for them only roughly. The polaron's binding and mass are unsure, since so strongly coupled a carrier may well trap itself and hop, which a large polaron's model doesn't describe. Many carriers would lie further from the edge than the band was followed, so the conductivity mass and the polaron's mass are rough. None of these numbers for the electrons counts as a value, since in r²SCAN another valley at the zone-boundary point k = (0, 1, 0), or a flat stretch of the band, lies within 0.05 eV of their edge, and the model leaves that out.", "Holes, at Γ: the conductivity mass is 1.7, and α uses ⟨√m⟩² = 1.5. Summed over the polar modes, α is 3.24, and with a mean phonon of 60 meV the length √(ħ/2mω) is 6.4 Å. The polaron is bound by 203 meV, and its mass is 3.8. With the band's anisotropy, the coupling adds to the polaron's mass, to first order, as α = 3.73 would in a round band. By direction and band, the masses run from about 0.81 to 4.3 or more, so one mass stands for them only roughly.", "Each band within 0.12 eV of an edge is calculated out to 0.4 Å⁻¹ from it, and interpolated smoothly between the calculated directions. The conductivity mass is from the carriers' mean squared speed in those bands, by Boltzmann's weights. Their kT is set to two fifths of the phonons' energy, so that a parabolic band's current would be carried at that energy.", "For the coupling and the range of masses, a band is taken as a parabola in each direction, which understates α and the polaron's mass where it flattens further out. Where it doesn't reach the phonons' energy, the parabola is fitted where it comes nearest to that, and is rough. In the coupling, a split-off band counts by its Boltzmann factor at 300 K, or is left out if it's over 0.04 eV away and flat in some direction. A polaron's mass is the conductivity mass times the factor that Feynman's whole solution gives for the ellipsoid that best fits its band."]}, "run_times": {"this_property": ["r²SCAN DFPT Γ-point phonons, permittivity and Born charges with their ground state (10 atoms, 108 k-points, 288-point k-mesh for the field's response in a reduced basis, 768-point k-mesh for the sum of the electric susceptibility): 8.9 min on 16 vCPUs (Intel Xeon).", "r²SCAN single point with band energies, 3 runs (10 atoms, 4×4×4 k-mesh): from 13 s (bands at 24 k-points) to 26 s (bands at 56 k-points) on 4 vCPUs (Intel Xeon), summing to 57 s.", "Together these used 2.4 vCPU-hours."]}}